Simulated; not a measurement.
{"formula": "Rb2CuCdF6", "space_group": "P4/mmm", "property": "relaxed structure and formation energy", "method": {"name": "r²SCAN", "program": "dft", "known_error": "On oxides and halides in our tests, it missed measured formation enthalpies by 0.07 eV per atom and volumes by 1% on average. Its competing phases and elements may have used any of our builds. Put on one zero, their energies agreed within 0.13 meV per atom in nine of ten, but about one magnetic run in fifty ended in another state."}, "notes": ["A learned potential took the relaxation's first steps, and DFT finished it. No distortion of lower symmetry was looked for, except any that an order of spins or orbitals brings, so the crystal may be unstable against one.", "The hull is built from a list of measured and predicted phases of these elements, in the same method. Most of those were relaxed by a learned potential and then loosely by DFT, which in a few left the potential's cell as it was.", "In our tests the cohesive energies of 22 transition metals missed by 0.4 eV per atom on average, and a compound carries its elements' errors in proportion.", "A label such as F1 counts that element's sites, in the structure's order.", "The formation energy is relative to bcc Rb, fcc Cu, hcp Cd and F₂ molecules.", "Our list of phases has no other structure of this formula, so none was compared.", "Its gap is called direct or indirect in the zone of the magnetic cell, which is twice as large as the crystal's primitive cell and folds its bands.", "r²SCAN can choose the wrong magnetic order, or give one to a crystal that really has none."], "caution": "Some of these results are doubtful; see the notes after them.", "values": {"formation_energy_eV_per_atom": -2.521, "energy_above_hull_meV_per_atom": 25, "cohesive_energy_eV_per_atom": 3.69, "band_gap_eV": 0.62, "gap_is_direct": false, "least_direct_gap_eV": 0.73, "density_g_per_cm3": 4.99, "volume_Å3_per_atom": 15.35, "magnetic_order": "antiferromagnetic", "kind_of_order_is_decided_in_this_method": true, "net_moment_μB_per_formula_unit": 0.0, "dimensions_of_bonding": 3, "is_polar": false, "nearest_neighbours_Å": {"Cu–F": 1.95, "Cd–F": 2.21, "Rb–F": 2.94}, "neighbours": {"Rb": "12 F (4 at 2.94 and 8 at 3.04 Å) [RbF₁₂ cuboctahedron]", "Cu": "6 F (4 at 1.95 and 2 at 2.22 Å) [CuF₆ octahedron, uneven bonds]", "Cd": "6 F (4 at 2.21 and 2 at 2.22 Å) [CdF₆ octahedron]", "F1": "2 Cu at 2.22 Å (180° apart) and 4 Rb at 2.94 Å", "F2": "2 Cd at 2.22 Å (180° apart) and 4 Rb at 2.94 Å", "F3": "1 Cu at 1.95 Å, 1 Cd at 2.21 Å (Cu–F–Cd 180°) and 4 Rb at 3.04 Å"}, "shortest_distances_of_other_pairs_Å": {"Rb–Cu": 3.68, "Rb–Cd": 3.68}, "lowest_mixture_of_other_formulas": [{"formula": "RbCdF3", "space_group": "Pm-3m", "share_of_atoms": 0.5, "formation_energy_eV_per_atom": -2.712, "structure_is_from": "the Materials Project"}, {"formula": "RbCuF3", "space_group": "I4/mcm", "share_of_atoms": 0.5, "formation_energy_eV_per_atom": -2.38, "structure_is_from": "the Materials Project"}], "energy_above_that_mixture_meV_per_atom": 25}, "structure": {"cell": {"a": 5.884, "c": 4.432}, "sites": [["Rb", "2e", 0, 0.5, 0.5], ["Cu", "1a", 0, 0, 0], ["Cd", "1c", 0.5, 0.5, 0], ["F", "1b", 0, 0, 0.5], ["F", "1d", 0.5, 0.5, 0.5], ["F", "4j", 0.2345, 0.2345, 0]], "relaxed_in": "r²SCAN", "before_relaxation": {"source": "a calculated one, made by putting other elements into a structure from the Materials Project or the Crystallography Open Database and relaxing it with the learned potential PET-OMat", "space_group": "P4/mmm", "cell": {"a": 6.031, "c": 4.439}, "sites": [["Rb", "2e", 0, 0.5, 0.5], ["Cu", "1a", 0, 0, 0], ["Cd", "1c", 0.5, 0.5, 0], ["F", "1b", 0, 0, 0.5], ["F", "1d", 0.5, 0.5, 0.5], ["F", "4j", 0.2352, 0.2352, 0]]}}, "notes_on_the_results": {"notes": ["Through its 6 F, Cu shares corners with 2 Cu (Cu–F–Cu 180°) and 4 Cd. Through its 6 F, Cd shares corners with 4 Cu and 2 Cd (Cd–F–Cd 180°). That count leaves out Rb.", "Without a U, the gap in r²SCAN of a compound with moments on an open d shell can be several times too narrow."]}, "run_times": {"relaxation_and_ground_state": ["The learned potential PET-MAD, first guess at the structure, which DFT may not use (10 atoms): 13 s on 4 vCPUs (AMD EPYC).", "r²SCAN single point, 10 runs: from 10 s (10 atoms, 175 k-points, light settings) to 40 s (10 atoms, 576 k-points, spin-polarised) on 4 vCPUs (Intel Xeon), summing to 3.8 min.", "r²SCAN single point, 2 runs (spin-polarised): 14 s (10 atoms, 588 k-points) and 22 s (20 atoms, 288 k-points) on 16 vCPUs (Intel Xeon).", "r²SCAN relaxation (10 atoms, 250 k-points, spin-polarised, 6 steps): 14 s on 16 vCPUs (Intel Xeon).", "r²SCAN single point with band energies, 2 runs (20 atoms, 288 k-points, spin-polarised): 21 s (bands at 20 k-points) and 30 s (bands at 57 k-points) on 16 vCPUs (Intel Xeon).", "Together these used 43 vCPU-minutes."]}}